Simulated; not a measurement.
{"formula": "GaN", "space_group": "P6_3mc", "property": "band gap", "method": {"name": "HSE06, without phonons or spin–orbit coupling, but for the values that name the coupling", "program": "dft", "known_error": "In our tests on 150 semiconductors to which it gave 1 to 4 eV, HSE06 missed the measured gap by 0.3 eV on average, and was up to about 1 eV too narrow in ionic ones."}, "values": {"band_gap_eV": 3.2, "gap_type": "direct", "valence_top_at": "Γ", "conduction_bottom_at": "Γ", "least_direct_gap_eV": 3.2, "band_gap_with_spin_orbit_eV": 3.2}, "measured": ["The measured band gap is 3.5 eV, at 1.6 K, from photoluminescence excitation spectra, taken here to be of the form with space group P6_3mc (quoted by Mohn et al., Journal of Chemical Theory and Computation, 2026).", "A measured gap includes the effects of vibrations and of spin–orbit coupling, which usually narrow it, and an optical one is lower again by the exciton's binding. Where the gap is indirect, a value that isn't said to be direct or indirect may be the lowest direct gap.", "Measured: band gap 3.4 eV (hexagonal).", "Measured: band gap 3.4 eV (2H).", "Measured: band gap 3.4 eV (wurtzite, optical).", "Measured: band gap 3.39 eV (2H, direct).", "Measured: band gap 3.39 eV (2H, 300 K).", "Measured: band gap 3.4 eV (bulk)."], "structure": {"cell": {"a": 3.183, "c": 5.183}, "sites": [["Ga", "2b", "1/3", "2/3", 0], ["N", "2b", "1/3", "2/3", 0.3769]], "relaxed_in": "r²SCAN", "starting_structure": "a calculated one from the Materials Project"}, "ground_state": {"method": "r²SCAN", "program": "dft", "energy_above_hull_meV_per_atom": 0, "band_gap_eV": 2.35, "magnetic_order": "none"}, "notes_on_the_results": {"notes": ["Spin–orbit coupling doesn't change the gap in r²SCAN on this structure, and so is taken not to change HSE06's."]}, "run_times": {"this_property": ["HSE06 single point (4 atoms, 245 k-points): 5 s on 16 vCPUs (Intel Xeon).", "r²SCAN+SOC single point with band energies (4 atoms, 245 k-points, with a search for the band edges): 37 s on 4 vCPUs (Intel Xeon).", "Together these used 3.8 vCPU-minutes.", "Of these, the runs added for a study of the band edges with spin–orbit coupling used 2.5 vCPU-minutes."]}}